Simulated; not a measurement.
{"formula": "BaRu2Si2", "space_group": "Fddd", "property": "relaxed structure and formation energy", "method": {"name": "r²SCAN", "program": "dft", "known_error": "On alloys and other crystals with few anions or none in our tests, it missed measured formation enthalpies by 0.05 eV per atom and volumes by 1.5% on average. Its competing phases and elements may have used one too. Put on one zero, their energies agreed within 0.13 meV per atom in nine of ten, but about one magnetic run in fifty ended in another state."}, "notes": ["A learned potential took the relaxation's first steps, and DFT finished it. No distortion of lower symmetry was looked for, except any that an order of spins or orbitals brings, so the crystal may be unstable against one.", "The hull is built from a list of measured and predicted phases of these elements, in the same method. Most of those were relaxed by a learned potential and then loosely by DFT, which in a few left the potential's cell as it was.", "In our tests the cohesive energies of 22 transition metals missed by 0.4 eV per atom on average, and a compound carries its elements' errors in proportion.", "The states at the Fermi level are averaged over about 0.1 eV.", "The formation energy is relative to bcc Ba, hcp Ru and diamond Si.", "Our list of phases has no other structure of this formula, so none was compared."], "values": {"formation_energy_eV_per_atom": -0.72, "energy_above_hull_meV_per_atom": 0, "cohesive_energy_eV_per_atom": 5.51, "band_gap_eV": 0.0, "states_at_fermi_level_per_eV_per_atom": 0.24, "unenhanced_sommerfeld_coefficient_mJ_per_K2_per_mol_of_atoms": 0.58, "density_g_per_cm3": 6.46, "volume_Å3_per_atom": 20.34, "magnetic_order": "none", "dimensions_of_bonding": 3, "is_polar": false, "nearest_neighbours_Å": {"Ru–Si": 2.34, "Ba–Si": 3.39}, "neighbours": {"Ba": "10 Si (2 at 3.39, 4 at 3.52 and 4 at 3.71 Å) and 8 Ru (4 at 3.41 and 4 at 3.58 Å)", "Ru": "4 Si (2 at 2.34 and 2 at 2.37 Å), 3 Ru (1 at 3.05 and 2 at 3.06 Å) and 4 Ba (2 at 3.41 and 2 at 3.58 Å)", "Si": "4 Ru (2 at 2.34 and 2 at 2.37 Å), 5 Ba (1 at 3.39, 2 at 3.52 and 2 at 3.71 Å) and 5 Si (2 at 3.58, 2 at 3.60 and 1 at 3.62 Å)"}, "lowest_mixture_of_other_formulas": [{"formula": "BaRuSi", "space_group": "P4/nmm", "share_of_atoms": 0.6, "formation_energy_eV_per_atom": -0.629, "structure_is_from": "OQMD"}, {"formula": "RuSi", "space_group": "P2_13", "share_of_atoms": 0.4, "formation_energy_eV_per_atom": -0.66, "structure_is_from": "the Materials Project"}], "energy_above_that_mixture_meV_per_atom": -78}, "structure": {"origin_choice": 2, "cell": {"a": 6.472, "b": 10.394, "c": 12.094}, "sites": [["Ba", "8a", 0.125, 0.125, 0.125], ["Ru", "16g", 0.125, 0.125, 0.4988], ["Si", "16f", 0.125, 0.4511, 0.125]], "relaxed_in": "r²SCAN", "before_relaxation": {"source": "a calculated one from the Alexandria database", "space_group": "Fddd", "origin_choice": 2, "cell": {"a": 6.485, "b": 10.441, "c": 12.213}, "sites": [["Ba", "8a", 0.125, 0.125, 0.125], ["Ru", "16g", 0.125, 0.125, 0.4994], ["Si", "16f", 0.125, 0.4503, 0.125]]}}, "notes_on_the_results": {"notes": ["The relaxed crystal is itself among the listed phases, one built by analogy with a form of BaRu₂Ge₂.", "No lower state came from starting with parallel spins.", "It has no gap, as the valence and conduction bands overlap, by at least 0.43 eV."]}, "run_times": {"relaxation_and_ground_state": ["The learned potential PET-MAD, first guess at the structure, which DFT may not use (10 atoms): 9 s on 4 vCPUs (AMD EPYC).", "r²SCAN single point, 5 runs (10 atoms): from 13 s (45 k-points, spin-polarised) to 27 s (8×8×8 k-mesh) on 4 vCPUs (AMD EPYC), summing to 97 s.", "r²SCAN relaxation (10 atoms, 180 k-points, 5 steps): 11 s on 16 vCPUs (AMD EPYC).", "r²SCAN single point with band energies, 2 runs (10 atoms, 240 k-points): 17 s (bands at 223 k-points) and 22 s (bands at 638 k-points) on 16 vCPUs (AMD EPYC).", "r²SCAN single point with band energies, 2 runs (10 atoms, 240 k-points): 19 s (bands at 7 k-points) and 21 s (bands at 37 k-points) on 4 vCPUs (AMD EPYC).", "Together these used 23 vCPU-minutes."]}}